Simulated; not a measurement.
{"formula": "CrTa3Se6", "space_group": "P6_322", "property": "band gap", "method": {"name": "HSE06, without phonons or spin–orbit coupling", "program": "dft", "known_error": "In our tests HSE06 left no gap in two magnets that are measured to have one of about 1 eV or more."}, "notes": ["The calculation keeps the crystal's symmetry, so it could miss a gap that needs orbitals or charges to order, or atoms to pair.", "The remaining notes are on the crystal's structure and ground state.", "Without a U, r²SCAN can turn an insulating sulfide or selenide with moments into a metal, as r²SCAN did GaV₄S₈ in our tests, though most such metals had no gap in HSE06 either.", "r²SCAN can give a metal moments that are too large, or that the real one lacks, and can choose the wrong order."], "structure": {"cell": {"a": 6.006, "c": 12.948}, "sites": [["Cr", "2c", "1/3", "2/3", 0.25], ["Ta", "2a", 0, 0, 0], ["Ta", "4f", "1/3", "2/3", 0.5007], ["Se", "12i", 0.0037, 0.3331, 0.8713]], "relaxed_in": "r²SCAN", "starting_structure": "a calculated one from the Materials Project"}, "values": {"band_gap_eV": 0.0}, "ground_state": {"method": "r²SCAN", "program": "dft", "energy_above_hull_meV_per_atom": 0, "band_gap_eV": 0.0, "band_gap_with_spin_orbit_eV": 0.0, "magnetic_order": "ferromagnetic"}, "notes_on_the_results": {"notes": ["The valence and conduction bands overlap, by at least 0.44 eV.", "It isn't counted as a half-metal in HSE06: the minority spin has a gap of 0.84 eV, but the Fermi level lies at or beyond its lower edge."]}, "run_times": {"this_property": ["HSE06 single point with band energies, 2 runs (20 atoms, 63 k-points, bands at 12 k-points, spin-polarised): 5.5 to 5.8 min each on 32 vCPUs (Intel Xeon).", "PBEsol+U single point, 6 runs (20 atoms, 12 k-points, spin-polarised): 28 to 61 s each on 4 vCPUs (Intel Xeon), summing to 4.5 min.", "PBEsol+U search for the lowest filling of the orbitals (20 atoms, 12 k-points, spin-polarised, light settings): 10 min on 4 vCPUs (Intel Xeon).", "Together these used 7.0 vCPU-hours."]}}